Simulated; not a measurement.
{"formula": "MnNi6Rh5", "space_group": "Immm", "property": "relaxed structure and formation energy", "method": {"name": "r²SCAN", "program": "dft", "known_error": "On magnetic metals in our tests, it missed measured formation enthalpies by 0.08 eV per atom and volumes by 2% on average. Its competing phases and elements may have used any of our builds. Put on one zero, their energies agreed within 0.13 meV per atom in nine of ten, but about one magnetic run in fifty ended in another state."}, "notes": ["A learned potential took the relaxation's first steps, and DFT finished it. No distortion of lower symmetry was looked for, except any that an order of spins or orbitals brings, so the crystal may be unstable against one.", "The hull is built from a list of measured and predicted phases of these elements, in the same method. Most of those were relaxed by a learned potential and then loosely by DFT, which in a few left the potential's cell as it was.", "In our tests the cohesive energies of 22 transition metals missed by 0.4 eV per atom on average, and a compound carries its elements' errors in proportion.", "The states at the Fermi level are averaged over about 0.1 eV.", "A label such as Ni1 counts that element's sites, in the structure's order.", "The formation energy is relative to antiferromagnetic δ-Mn (lower in r²SCAN than its usual form), ferromagnetic fcc Ni and fcc Rh.", "Our list of phases has no other structure of this formula, so none was compared.", "The calculation leaves out spin–orbit coupling, which is strong on Rh, and can change or remove the moments, and with them the order and any gap.", "r²SCAN can give a metal moments that are too large, or that the real one lacks, and can choose the wrong order."], "structure": {"cell": {"a": 3.692, "b": 7.295, "c": 11.057}, "sites": [["Mn", "2a", 0, 0, 0], ["Ni", "4h", 0, 0.2475, 0.5], ["Ni", "8l", 0, 0.2507, 0.1657], ["Rh", "2d", 0.5, 0, 0.5], ["Rh", "4i", 0, 0, 0.3311], ["Rh", "4j", 0.5, 0, 0.1645]], "relaxed_in": "r²SCAN", "before_relaxation": {"source": "a calculated one from the Alexandria database", "space_group": "Immm", "cell": {"a": 3.73, "b": 7.22, "c": 11.184}, "sites": [["Mn", "2a", 0, 0, 0], ["Ni", "4h", 0, 0.2496, 0.5], ["Ni", "8l", 0, 0.2501, 0.1667], ["Rh", "2d", 0.5, 0, 0.5], ["Rh", "4i", 0, 0, 0.3325], ["Rh", "4j", 0.5, 0, 0.1619]]}}, "values": {"formation_energy_eV_per_atom": -0.033, "energy_above_hull_meV_per_atom": 48, "cohesive_energy_eV_per_atom": 4.9, "band_gap_eV": 0.0, "states_at_fermi_level_per_eV_per_atom": 0.85, "unenhanced_sommerfeld_coefficient_mJ_per_K2_per_mol_of_atoms": 2.01, "density_g_per_cm3": 10.28, "volume_Å3_per_atom": 12.41, "magnetic_order": "ferromagnetic", "kind_of_order_is_decided_in_this_method": true, "net_moment_μB_per_formula_unit": 13.65, "dimensions_of_bonding": 3, "is_polar": false, "nearest_neighbours_Å": {"Ni–Rh": 2.58, "Mn–Ni": 2.59}, "neighbours": {"Mn": "8 Ni (4 at 2.59 and 4 at 2.61 Å) and 4 Rh at 2.59 Å [cuboctahedron]", "Ni1": "6 Rh (2 at 2.58, 2 at 2.59 and 2 at 2.60 Å), 4 Ni at 2.60 Å and 2 Mn at 2.61 Å [cuboctahedron]", "Ni2": "7 Rh at 2.58 to 2.61 Å, 1 Mn at 2.59 Å and 4 Ni (2 at 2.60 and 2 at 2.62 Å) [cuboctahedron]", "Rh1": "8 Ni at 2.58 Å and 4 Rh at 2.63 Å [cuboctahedron]", "Rh2": "8 Ni (6 at 2.59 and 2 at 2.60 Å) and 4 Rh (2 at 2.61 and 2 at 2.63 Å) [cuboctahedron]", "Rh3": "8 Ni (2 at 2.59, 4 at 2.60 and 2 at 2.61 Å), 2 Mn at 2.59 Å and 2 Rh at 2.61 Å [cuboctahedron]"}, "shortest_distances_of_other_pairs_Å": {"Mn–Mn": 3.69}, "lowest_mixture_of_other_formulas": [{"formula": "MnRh7", "space_group": "Fm-3m", "share_of_atoms": 0.476, "formation_energy_eV_per_atom": -0.129, "structure_is_by_analogy": true}, {"formula": "Ni", "share_of_atoms": 0.429}, {"formula": "MnNi3", "space_group": "Pm-3m", "share_of_atoms": 0.095, "formation_energy_eV_per_atom": -0.203, "structure_is_from": "the Materials Project"}], "energy_above_that_mixture_meV_per_atom": 48}, "run_times": {"relaxation_and_ground_state": ["The learned potential PET-OMat, first guess at the structure, which DFT may not use (12 atoms): 14 s on 4 vCPUs (AMD EPYC).", "r²SCAN single point, 3 runs (12 atoms, spin-polarised): from 28 s (72 k-points) to 30 s (288 k-points, light settings) on 4 vCPUs (Intel Xeon), summing to 87 s.", "r²SCAN single point, 10 runs (spin-polarised): from 8 s (12 atoms, 432 k-points, light settings) to 7.2 min (24 atoms, 360 k-points) on 16 vCPUs, summing to 14 min.", "r²SCAN relaxation, 5 runs (spin-polarised): from 14 s (12 atoms, 288 k-points, 6 steps) to 2.8 min (24 atoms, 144 k-points, 5 steps) on 16 vCPUs, summing to 5.4 min.", "r²SCAN single point (24 atoms, 216 k-points, spin-polarised, light settings): 4.4 min on 16 vCPUs (Intel Xeon).", "r²SCAN relaxation (24 atoms, 144 k-points, spin-polarised, 6 steps): 6.1 min on 16 vCPUs (Intel Xeon).", "r²SCAN single point with band energies (12 atoms, 675 k-points, bands at 233 k-points, spin-polarised): 34 s on 16 vCPUs (AMD EPYC).", "Together these used 8.2 vCPU-hours."]}}